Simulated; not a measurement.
{"formula": "LiSiB6", "space_group": "Cmce", "property": "lattice thermal conductivity", "of": {"temperature_K": 300}, "method": {"name": "the phonons' Boltzmann equation with three-phonon, four-phonon and isotope scattering, and wave-like tunnelling between branches, on forces from r²SCAN", "program": "The DFT code, phono3py 4.13 and FourPhonon 1.3, with our own scripts for the force constants", "known_error": "Our test against measurement left out runs that failed such a check."}, "notes": ["The crystal is taken as perfectly ordered, and any mixing of its elements on one kind of site, as in a solid solution, would usually lower the conductivity, and greatly if their masses differ widely.", "Wavevectors q are in the reciprocal axes of the conventional cell. After ≡ comes the shortest equivalent one.", "The remaining notes are on the crystal's structure and ground state.", "The gap in r²SCAN is typically 20 to 30% too narrow, by our tests."], "caution": "Some of these results are doubtful; see the notes after them.", "values": {"conductivity_W_per_m_K": null}, "structure": {"cell": {"a": 6.102, "b": 10.983, "c": 8.411}, "sites": [["Li", "8f", 0, 0.1738, 0.1603], ["Si", "8f", 0, 0.1658, 0.8798], ["B", "8f", 0, 0.1007, 0.6506], ["B", "8f", 0, 0.152, 0.4439], ["B", "16g", 0.1591, 0.0393, 0.3344], ["B", "16g", 0.2344, 0.0793, 0.5315]], "relaxed_in": "r²SCAN", "starting_structure": "a calculated one from the Materials Project"}, "ground_state": {"method": "r²SCAN", "program": "dft", "energy_above_hull_meV_per_atom": 0, "magnetic_order": "none"}, "notes_on_the_results": {"notes": ["The conductivity isn't settled, since the mesh of phonons is too coarse for it.", "The solution itself came to 13.4 W/(m K), as a mean over directions. That and the figures below may be far off, and count as no values. The force constants were fitted to the forces in 46 randomly displaced supercells, with Born charges found by perturbation theory with r²SCAN.", "By direction, the solution came to 13.5 W/(m K) along a, 10.1 along b and 16.6 along c. These values by direction aren't settled, since the mesh of phonons is too coarse for them.", "The heat capacity is 2.48 MJ/(m³ K). In displacements as large as classical thermal motion's, the cubic forces are 13% of the harmonic ones. The strongest bonds set that figure, which says little of a loosely held atom. Over all the modes, most of which carry little heat, the phonons' widths are on average 3.8% of their frequencies. Four-phonon collisions make 15% of the scattering of those that carry the heat.", "Half of the heat is carried by phonons below 112 cm⁻¹, and nine tenths below 292, in a spectrum that reaches 989. Half is carried by free paths of over 130 nm, in modes that hold 0.26% of the heat capacity. Half is carried by phonons that are faster than 7.3 km/s, and half by those that live longer than 13 ps. These medians follow whichever modes still carry the heat, so more scattering can raise them.", "By frequency, 31% of the heat is carried below 100 cm⁻¹, and from there, in steps of 50 cm⁻¹, the shares are 39, 3, 13, 5, 1, 2 and 3%, with 4% above 450. By branch, counted from the lowest at each wavevector, the first 6 carry 30, 19, 15, 7, 2 and 2%, and the other 90 together 25%.", "These are the 8 modes with the largest shares of the heat on this mesh of 150 wavevectors, each with its number of equivalent wavevectors, its frequency, speed and lifetime, and their joint share: branch 1 at q = (1/5, 0, 0), ×2, 80 cm⁻¹, 7.3 km/s, 82 ps, 14.4%; branch 3 at q = (0, 0, 1/5), ×2, 112 cm⁻¹, 14 km/s, 28 ps, 10.8%; branch 2 at q = (0, 1/3, 1/5), ×4, 111 cm⁻¹, 8.2 km/s, 27 ps, 8.5%; branch 4 at q = (0, 1/3, 1/5), ×4, 150 cm⁻¹, 11 km/s, 13 ps, 7.0%; branch 1 at q = (1/5, 0, 1/5), ×4, 98 cm⁻¹, 7.3 km/s, 18 ps, 4.9%; branch 1 at q = (0, 1/3, 0), ×2, 69 cm⁻¹, 6.3 km/s, 33 ps, 3.9%; branch 9 at q = (0, 0, 2/5), ×2, 217 cm⁻¹, 12 km/s, 9.7 ps, 2.3%; branch 2 at q = (0, 0, 1/5), ×2, 67 cm⁻¹, 8.1 km/s, 16 ps, 2.2%. The modes nearest Γ also stand for the longer waves that the mesh misses, so their shares, and those of the lowest frequencies, depend on the mesh. The four-phonon rates are sampled at random, so the lifetime and share of a mode that is scattered mostly that way can be far off.", "It would be 30% higher without four-phonon scattering, 4% higher with one isotope of each element, and the same by relaxation times, which treat every collision as resisting the flow. The rise without four-phonon scattering is more than those collisions' share suggests, partly since it rests on modes with little other scattering, which are sampled coarsely. Tunnelling between modes gives 5% of it, or 0.64 W/(m K), which is left out of the shares of the heat above. Our own correction for the longest sound waves, which phono3py's mesh samples poorly, gives 23% of the conductivity. In grains of 100 nm, whose walls scatter every phonon, it is 6.68 W/(m K), or 50% as much. That includes 0.64 W/(m K) of tunnelling, which was calculated again with the walls' scattering added to the modes' widths. Of the heat in those grains, tunnelling aside, half is carried below 189 cm⁻¹ and nine tenths below 435, and the lowest three branches carry 43%. Tunnelling isn't calculated again for the mean values without four-phonon scattering and with one isotope of each element, but is held at 0.64 W/(m K).", "By the fitted force constants, the lowest optical mode at Γ is 145 cm⁻¹, moving the atoms mostly along a, with 97% of its kinetic energy on Li; and the lowest mode of the waves that double the cell, at the zone-boundary point q = (1, 0, 0) ≡ (0, 1, 0), is 134 cm⁻¹, moving the atoms mostly along a, with 97% of its kinetic energy on Li. A mode can be low because its atoms are heavy, so these shares needn't show which atom is held most loosely.", "A separate calculation of its harmonic spectrum, by frozen waves, found no imaginary mode at its own wavevectors."]}, "run_times": {"this_property": ["Drawing of randomly displaced supercells: 3 s on 4 vCPUs (Intel Xeon).", "r²SCAN single point, 50 runs: from 9 s (96 atoms, 2×2×2 k-mesh) to 33 s (160 atoms, 2×2×2 k-mesh) on 16 vCPUs (AMD EPYC), summing to 13 min.", "r²SCAN DFPT permittivity and Born charges with their ground state (32 atoms, 72 k-points, further k-points of its own for the field's response): 27 s on 16 vCPUs (AMD EPYC).", "phono3py and FourPhonon, phonon Boltzmann transport with three-phonon scattering and randomly sampled four-phonon processes, after a fit of force constants to given forces (32 atoms, 150 three-phonon q-points): 7.0 min on 16 vCPUs (Intel Xeon).", "Together these used 5.4 vCPU-hours."]}}